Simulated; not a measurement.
{"material": "amorphous Si₆₉Mg₃₁ oxide", "family": "silicate glasses and oxynitrides", "design": {"base": "Si", "second": "Mg", "second_percent": 31, "third": null, "third_percent": 0, "fourth": null, "fourth_percent": 0, "nitrogen": 0}, "nominal_atomic_percent": {"Mg": 11.52, "O": 62.83, "Si": 25.65}, "method": "One cell of this glass, which learned potentials quenched from the melt and DFT then relaxed. One cell's values scatter about the glass's. Springs kept the hot anions from pairing. So fast a quench leaves more disorder than a real glass has, and the composition may really crystallise or unmix. VASP then calculated the cells in r²SCAN+rVV10 at one k-point, without spin. A cell counts as relaxed if no force is over 0.15 eV/Å. A learned potential proposes how the ions follow a strain or a field, and directions in which it slides are pinned. That can leave one cell's modulus a fifth too high. The moduli are Voigt's averages, an upper bound. Neighbours are counted within 1.32 times the cation's usual distance to its three nearest anions, and their means are over the cations. The mean bond length averages each kind of bond's median. The formation energy is from the elements' crystals and molecules, whose runs had their own cutoff and k-meshes, with no correction. The electrons' responses are plain r²SCAN's. The spectrum is of independent electrons on a finer mesh, with the empty bands raised by HSE06's shift. Tauc's line is fitted where α is 30,000 to 200,000 per cm, and no gap is given where it ends well below the cells' lowest transitions. The index is at 633 nm, from ε∞ in a finite field, with that spectrum's dispersion.", "check_against_measurements": {"summary": "Against measurements on dense films and bulk glasses of oxides and oxynitrides, this method's mean error, and its root-mean-square error in a change, were: density 1% low and 5% (45 cases); Young's modulus 18% low and 21% (29 cases); index 1% high and 3% (34 cases); dielectric constant κ 3% low and 37% (76 cases); Tauc gap 13% low and 23% (31 cases, and 1 with no value). Over amorphous materials of all sorts, they were 1% high and 2% for 50 bond lengths, and 1% high and 13% for 53 coordination numbers. No formation energy or thermal conductivity was compared.", "properties": {"density": {"bar": "met", "least_change_taken_as_resolved": "12%"}, "Young's modulus": {"bar": "missed, with an error in a change of 21% (23% among films), against a bar of 11% and 64% for predicting no change", "least_change_taken_as_resolved": "26%"}, "refractive index": {"bar": "missed, with an error in a change of 4.1% among films, against a bar of 3.5% and 19% for predicting no change", "least_change_taken_as_resolved": "7%"}, "dielectric constant κ": {"bar": "missed, with an error in a change of 37% (45% among films), against a bar of 15% and 90% for predicting no change", "least_change_taken_as_resolved": "57%"}, "Tauc gap": {"bar": "missed, with an error in a change of 23%, against a bar of 9% and 39% for predicting no change", "least_change_taken_as_resolved": "26%"}, "mean bond length": {"bar": "missed, with an error in a change of 2.7% among films, against a bar of 2% and 22% for predicting no change", "least_change_taken_as_resolved": "4%"}, "mean coordination number": {"bar": "missed, with an error in a change of 13% (15% among films), against a bar of 10% and 69% for predicting no change", "least_change_taken_as_resolved": "17%"}}}, "atoms_in_the_cell": {"Mg": 12, "O": 64, "Si": 26}, "density_g_per_cm3": 2.433, "youngs_modulus_gpa": 70.275, "mean_coordination": 4.211, "mean_bond_length_angstrom": 1.77, "formation_energy_ev_per_atom": -2.965, "bulk_modulus_gpa": 45.228, "shear_modulus_gpa": 28.313, "failures": [], "structure_from_the_learned_potential": {"cubic_cell_side_angstrom": 11.213, "positions_angstrom": {"Mg": [[10.838, 9.472, 4.551], [2.928, 0.527, 9.832], [5.457, 10.372, 8.424], [7.547, 4.893, 6.916], [3.753, 8.814, 0.289], [11.038, 3.646, 7.225], [10.505, 3.422, 3.707], [9.581, 0.789, 3.92], [1.384, 4.916, 5.015], [5.032, 8.762, 2.66], [3.367, 3.155, 11.163], [6.112, 8.193, 5.548]], "O": [[6.725, 4.474, 8.848], [10.927, 1.762, 2.751], [10.741, 10.063, 7.736], [7.648, 9.783, 1.825], [10.961, 9.158, 10.222], [9.466, 0.77, 8.994], [2.734, 2.449, 9.379], [2.334, 4.109, 1.142], [11.133, 4.954, 0.584], [4.668, 5.325, 2.568], [1.232, 7.344, 6.268], [3.729, 0.011, 8.06], [11.129, 0.195, 5.046], [8.987, 3.86, 7.903], [7.156, 5.784, 1.783], [4.487, 8.958, 9.575], [5.052, 7.323, 4.22], [2.237, 0.958, 6.052], [10.375, 2.414, 0.199], [1.773, 4.151, 7.504], [3.94, 4.613, 9.264], [4.244, 4.973, 5.222], [5.454, 4.943, 0.019], [7.549, 6.582, 5.869], [4.251, 3.206, 7.206], [1.508, 6.645, 1.625], [9.95, 7.58, 5.396], [4.552, 11.165, 5.523], [0.784, 0.266, 9.538], [3.581, 7.305, 7.544], [10.865, 5.319, 6.211], [0.037, 1.53, 7.33], [2.668, 9.538, 6.301], [6.495, 3.526, 5.813], [7.844, 11.005, 10.737], [10.458, 7.45, 8.008], [4.329, 0.622, 2.919], [9.13, 3.938, 1.894], [3.95, 1.298, 0.28], [8.917, 4.458, 10.488], [9.054, 10.169, 4.065], [5.745, 8.708, 7.359], [11.156, 11.126, 0.794], [6.567, 1.248, 4.385], [8.863, 2.498, 4.666], [8.872, 5.394, 3.921], [6.95, 3.673, 3.298], [5.628, 6.643, 9.068], [8.188, 7.806, 3.517], [6.376, 0.993, 1.367], [0.64, 4.686, 3.177], [6.379, 9.535, 4.082], [6.937, 0.254, 8.287], [8.893, 0.817, 1.768], [1.552, 8.579, 8.51], [4.92, 10.11, 1.103], [0.491, 2.907, 5.306], [4.343, 2.459, 4.684], [7.652, 2.285, 9.845], [2.579, 6.413, 3.981], [3.128, 8.525, 2.328], [5.204, 7.446, 1.031], [2.252, 10.091, 11.0], [0.747, 8.377, 3.567]], "Si": [[3.045, 3.576, 8.281], [4.946, 0.983, 4.342], [4.177, 6.033, 3.951], [8.64, 6.826, 4.696], [4.792, 3.553, 5.752], [10.849, 0.358, 8.379], [7.282, 2.688, 4.54], [7.903, 0.731, 9.41], [2.313, 8.2, 7.132], [7.972, 4.759, 2.679], [1.935, 7.621, 2.865], [4.842, 7.898, 8.431], [3.283, 11.04, 6.535], [5.412, 5.164, 9.623], [1.18, 5.049, 1.664], [0.707, 1.368, 5.78], [4.816, 0.454, 1.353], [10.911, 6.869, 6.535], [7.82, 9.4, 3.394], [10.426, 1.249, 1.337], [9.916, 3.96, 0.445], [0.712, 10.369, 10.812], [5.57, 5.952, 1.346], [7.63, 0.015, 1.097], [8.15, 3.698, 9.285], [11.17, 8.769, 8.663]]}}, "structure_relaxed_by_dft": {"cubic_cell_side_angstrom": 11.177, "positions_angstrom": {"Mg": [[10.804, 9.461, 4.568], [2.901, 0.522, 9.789], [5.442, 10.331, 8.418], [7.554, 4.869, 6.899], [3.735, 8.78, 0.295], [10.986, 3.627, 7.207], [10.482, 3.436, 3.706], [9.566, 0.8, 3.907], [1.385, 4.905, 5.034], [5.024, 8.755, 2.653], [3.315, 3.139, 11.093], [6.113, 8.196, 5.523]], "O": [[6.697, 4.427, 8.819], [10.886, 1.782, 2.738], [10.739, 10.007, 7.687], [7.627, 9.75, 1.807], [10.911, 9.119, 10.197], [9.423, 0.731, 8.944], [2.664, 2.436, 9.32], [2.338, 4.122, 1.129], [11.1, 4.972, 0.584], [4.66, 5.3, 2.571], [1.224, 7.264, 6.259], [3.713, 11.164, 8.042], [11.104, 0.205, 5.023], [8.969, 3.82, 7.888], [7.141, 5.784, 1.785], [4.466, 8.904, 9.546], [5.065, 7.311, 4.203], [2.244, 0.963, 6.044], [10.361, 2.425, 0.173], [1.766, 4.177, 7.438], [3.912, 4.575, 9.265], [4.263, 4.964, 5.223], [5.458, 4.924, 0.025], [7.527, 6.557, 5.875], [4.244, 3.195, 7.2], [1.527, 6.657, 1.617], [9.913, 7.579, 5.39], [4.539, 11.103, 5.499], [0.778, 0.254, 9.503], [3.59, 7.259, 7.491], [10.761, 5.283, 6.183], [0.041, 1.526, 7.304], [2.629, 9.494, 6.278], [6.492, 3.501, 5.811], [7.773, 10.935, 10.669], [10.406, 7.402, 7.998], [4.305, 0.627, 2.897], [9.106, 3.925, 1.89], [3.929, 1.295, 0.243], [8.875, 4.465, 10.464], [9.033, 10.149, 4.047], [5.747, 8.687, 7.339], [11.125, 11.1, 0.793], [6.561, 1.23, 4.364], [8.853, 2.504, 4.664], [8.848, 5.381, 3.915], [6.926, 3.662, 3.293], [5.614, 6.594, 9.015], [8.126, 7.792, 3.535], [6.351, 1.008, 1.347], [0.643, 4.707, 3.178], [6.348, 9.549, 4.06], [6.879, 0.302, 8.226], [8.858, 0.823, 1.723], [1.554, 8.505, 8.494], [4.919, 10.08, 1.081], [0.506, 2.913, 5.286], [4.34, 2.439, 4.68], [7.646, 2.265, 9.853], [2.585, 6.406, 3.982], [3.125, 8.535, 2.35], [5.165, 7.423, 1.027], [2.249, 10.05, 10.968], [0.731, 8.345, 3.586]], "Si": [[3.015, 3.572, 8.24], [4.937, 0.961, 4.32], [4.181, 6.022, 3.952], [8.611, 6.808, 4.695], [4.79, 3.534, 5.745], [10.815, 0.34, 8.336], [7.269, 2.673, 4.533], [7.864, 0.722, 9.362], [2.304, 8.143, 7.105], [7.949, 4.748, 2.673], [1.936, 7.617, 2.879], [4.838, 7.86, 8.395], [3.271, 10.989, 6.513], [5.396, 5.127, 9.596], [1.187, 5.063, 1.667], [0.718, 1.376, 5.757], [4.792, 0.462, 1.332], [10.853, 6.829, 6.522], [7.793, 9.39, 3.381], [10.393, 1.262, 1.32], [9.89, 3.967, 0.443], [0.706, 10.326, 10.785], [5.555, 5.933, 1.347], [7.591, 0.013, 1.069], [8.125, 3.674, 9.269], [11.136, 8.714, 8.644]]}}, "run_times": ["melt and quench on the learned potential PET-MAD-S 1.6 (with VASP's single points, to correct its pressure), 4 runs (100 to 102 atoms): 2,684 to 3,212 s each on 4 vCPUs (Intel Xeon).", "r²SCAN+rVV10 relaxation in VASP, 6 runs (100 to 102 atoms): 186 to 410 s each on 16 vCPUs (AMD EPYC, Intel Xeon).", "r²SCAN response to a field in VASP, 4 runs (100 to 102 atoms): 688 to 1,560 s each on 16 vCPUs (AMD EPYC, Intel Xeon).", "r²SCAN response to a field in VASP (again, by damped steps, as the Born charges had missed their sum rule), 2 runs (102 atoms): 2,142 to 2,446 s each on 16 vCPUs (AMD EPYC).", "r²SCAN+rVV10 force constants in VASP, 4 runs (100 to 102 atoms): 384 to 696 s each on 16 vCPUs (AMD EPYC, Intel Xeon).", "r²SCAN+rVV10 elastic constants in VASP, 6 runs (100 to 102 atoms): 637 to 1,221 s each on 16 vCPUs (AMD EPYC).", "HSE06 levels in VASP, 4 runs (100 to 102 atoms): 139 to 198 s each on 16 vCPUs (AMD EPYC, Intel Xeon).", "r²SCAN optical spectrum in VASP, 4 runs (100 to 102 atoms): 333 to 566 s each on 16 vCPUs (AMD EPYC, Intel Xeon).", "melt and quench on the learned potential PET-MAD-S 1.6, 2 runs (102 atoms): 3,602 to 6,885 s each on 4 vCPUs (AMD EPYC, Intel Xeon)."]}